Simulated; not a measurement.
{"material": "amorphous B₄₃H₂₄N₂₂C₁₁ at 2.698 g/cm³", "family": "covalent amorphous films", "design": {"base": "B", "second": "H", "second_percent": 24, "third": "C", "third_percent": 11, "fourth": "N", "fourth_percent": 22, "packing": 98}, "nominal_atomic_percent": {"B": 43.0, "C": 11.0, "H": 24.0, "N": 22.0}, "method": "One cell of this glass, which learned potentials quenched from the melt and DFT then relaxed. One cell's values scatter about the glass's. Springs hindered gas molecules from forming while it was hot, and where there is Si they also hinder any O from bonding to C or H. The density is an input. So fast a quench leaves far more dangling bonds than a real film has, and the composition may really crystallise or unmix. VASP then calculated the cells in r²SCAN+rVV10 at one k-point, without spin. A cell counts as relaxed if no force is over 0.15 eV/Å. A learned potential proposes how the ions follow a strain or a field, and directions in which it slides are pinned. That can leave one cell's modulus a fifth too high. The moduli are Voigt's averages, an upper bound. Neighbours are counted within 0.4 Å of the sum of their covalent radii but not across four-membered rings, and their means are over the atoms other than hydrogen. The mean bond length averages each kind of bond's median, and leaves out bonds to hydrogen. The formation energy is from the elements' crystals and molecules, whose runs had their own cutoff and k-meshes, with no correction. The electrons' responses are plain r²SCAN's. The spectrum is of independent electrons on a finer mesh, with the empty bands raised by HSE06's shift. The index is at 633 nm, from ε∞ in a finite field, with that spectrum's dispersion. A defect's absorption can pull a cell's index below √ε∞.", "check_against_measurements": {"summary": "Against measurements on deposited films, at their measured densities, this method's mean error, and its root-mean-square error in a change, were: Young's modulus 15% high and 31% (9 cases, and 4 with no value); index 31% high and 76% (10 cases, and 7 with no value); dielectric constant κ 4% low and 23% (13 cases, and 1 with no value). Over amorphous materials of all sorts, they were 1% high and 2% for 50 bond lengths, and 1% high and 13% for 53 coordination numbers. The index did no better than predicting no change. No formation energy or thermal conductivity was compared.", "properties": {"Young's modulus": {"bar": "missed, with an error in a change of 31%, against a bar of 22% and 143% for predicting no change", "least_change_taken_as_resolved": "37%"}, "dielectric constant κ": {"bar": "missed, with an error in a change of 23%, against a bar of 15% and 40% for predicting no change", "least_change_taken_as_resolved": "27%"}, "mean bond length": {"bar": "missed, with an error in a change of 2.7% among films, against a bar of 2% and 22% for predicting no change", "least_change_taken_as_resolved": "4%"}, "mean coordination number": {"bar": "missed, with an error in a change of 13% (15% among films), against a bar of 10% and 69% for predicting no change", "least_change_taken_as_resolved": "17%"}}, "failed": {"refractive index": "an error in a change of 76%, against a bar of 3.5% and 18% for predicting no change"}}, "atoms_in_the_cell": {"B": 51, "C": 13, "H": 29, "N": 26}, "density_g_per_cm3": 2.698, "youngs_modulus_gpa": 429.409, "mean_coordination": 4.211, "mean_bond_length_angstrom": 1.601, "formation_energy_ev_per_atom": -0.239, "pressure_gpa": 21.142, "static_dielectric_constant": 8.866, "refractive_index": 2.588, "bulk_modulus_gpa": 266.266, "shear_modulus_gpa": 174.384, "electronic_dielectric_constant": 5.974, "hse06_gap_between_levels_at_gamma_ev": 2.288, "failures": [], "structure_from_the_learned_potential": {"cubic_cell_side_angstrom": 8.783, "positions_angstrom": {"B": [[6.187, 7.225, 8.432], [4.376, 4.771, 3.375], [7.812, 1.973, 2.202], [4.955, 8.684, 4.243], [0.776, 0.826, 3.575], [0.819, 3.369, 7.654], [2.459, 5.692, 2.574], [5.326, 7.443, 1.974], [5.148, 5.071, 5.404], [0.695, 7.054, 3.847], [8.424, 4.095, 1.097], [3.19, 1.947, 8.451], [3.981, 3.421, 7.49], [1.618, 2.691, 2.504], [7.408, 6.112, 1.52], [8.686, 3.036, 4.112], [4.072, 2.5, 3.558], [1.823, 6.949, 7.94], [4.471, 3.542, 2.194], [6.705, 6.5, 3.891], [2.548, 4.338, 7.181], [6.077, 0.658, 0.799], [2.134, 3.988, 4.57], [2.841, 8.126, 2.71], [6.678, 2.633, 0.198], [6.337, 2.105, 4.46], [7.645, 8.298, 2.418], [6.664, 4.217, 3.081], [1.107, 4.315, 2.044], [2.598, 4.892, 1.059], [0.564, 1.663, 0.68], [4.287, 6.93, 6.84], [5.493, 1.37, 6.972], [7.548, 8.696, 4.735], [7.99, 1.455, 7.983], [8.621, 7.81, 0.416], [4.172, 4.02, 0.536], [8.333, 5.838, 7.787], [2.325, 3.278, 1.101], [3.655, 1.352, 1.17], [3.813, 8.226, 0.153], [5.857, 3.735, 1.117], [0.393, 1.387, 6.024], [5.506, 3.981, 8.193], [1.16, 5.991, 6.036], [6.155, 5.288, 6.89], [2.978, 6.146, 4.9], [4.059, 5.238, 1.762], [1.239, 5.59, 0.3], [8.485, 4.889, 5.432], [5.355, 3.747, 6.465]], "C": [[6.456, 1.381, 8.214], [3.173, 7.798, 7.573], [4.017, 1.828, 7.221], [5.774, 5.167, 4.001], [2.55, 5.45, 8.254], [3.181, 2.872, 4.744], [5.287, 8.048, 0.562], [8.289, 6.099, 4.424], [7.278, 2.883, 3.434], [1.477, 4.477, 5.99], [1.744, 2.517, 8.685], [3.224, 2.411, 2.209], [0.149, 0.405, 8.603]], "H": [[0.979, 0.29, 7.922], [6.085, 7.6, 5.637], [3.537, 5.849, 8.376], [4.374, 6.926, 3.627], [1.901, 7.82, 5.672], [2.632, 2.048, 5.16], [4.186, 8.649, 5.155], [7.681, 4.076, 7.021], [5.985, 5.077, 8.305], [4.853, 6.091, 1.463], [2.035, 0.152, 0.936], [7.335, 0.227, 6.699], [2.552, 0.173, 4.646], [3.393, 1.586, 6.39], [1.465, 7.152, 1.552], [8.125, 6.776, 5.26], [7.164, 1.07, 4.518], [4.915, 1.35, 1.267], [8.632, 8.051, 6.504], [8.526, 6.081, 1.948], [1.469, 0.882, 6.352], [5.63, 1.252, 2.863], [8.268, 3.73, 5.166], [2.751, 1.245, 3.51], [8.553, 7.969, 1.639], [3.807, 3.223, 5.535], [2.946, 8.72, 7.043], [5.537, 0.318, 6.431], [7.086, 2.611, 6.267]], "N": [[8.054, 2.673, 0.857], [7.599, 5.052, 6.7], [0.576, 6.692, 7.085], [1.811, 6.999, 2.742], [2.273, 0.365, 3.691], [8.136, 0.089, 6.079], [4.335, 7.79, 3.081], [0.65, 1.576, 2.247], [1.097, 7.029, 0.472], [0.455, 1.817, 4.646], [8.617, 2.419, 7.031], [7.011, 4.669, 1.659], [7.013, 0.729, 1.948], [5.164, 1.398, 3.773], [7.519, 6.744, 0.04], [2.991, 5.16, 3.867], [5.64, 6.674, 7.254], [6.103, 2.526, 5.912], [0.203, 4.675, 8.539], [2.971, 8.732, 1.291], [6.271, 7.846, 4.665], [8.607, 8.391, 3.657], [6.694, 7.072, 2.452], [1.8, 6.983, 5.104], [1.102, 3.73, 3.462], [4.089, 6.09, 5.711]]}}, "structure_relaxed_by_dft": {"cubic_cell_side_angstrom": 8.783, "positions_angstrom": {"B": [[6.205, 7.214, 8.471], [4.379, 4.823, 3.408], [7.806, 1.984, 2.11], [4.945, 8.692, 4.295], [0.772, 0.855, 3.582], [0.804, 3.337, 7.71], [2.453, 5.693, 2.63], [5.371, 7.53, 2.041], [5.121, 5.086, 5.478], [0.664, 7.085, 3.888], [8.395, 4.094, 1.07], [3.225, 1.828, 8.42], [3.702, 3.343, 6.551], [1.654, 2.695, 2.454], [7.43, 6.135, 1.561], [8.683, 3.037, 4.074], [4.059, 2.484, 3.551], [1.832, 6.965, 7.939], [4.5, 3.571, 2.247], [6.711, 6.521, 3.943], [2.433, 4.302, 7.005], [6.139, 0.592, 0.767], [2.089, 3.998, 4.549], [2.852, 8.102, 2.757], [6.497, 2.709, 0.088], [6.365, 2.116, 4.462], [7.665, 8.302, 2.445], [6.679, 4.226, 3.121], [1.08, 4.303, 1.989], [2.6, 4.896, 1.07], [0.902, 1.39, 0.688], [4.305, 6.985, 6.864], [5.492, 1.395, 6.926], [7.54, 8.728, 4.769], [8.019, 1.653, 8.275], [8.657, 7.77, 0.442], [4.065, 4.092, 0.611], [8.332, 5.829, 7.79], [2.493, 3.24, 0.992], [3.685, 1.269, 1.171], [3.836, 8.239, 0.196], [5.773, 3.971, 1.135], [0.366, 1.398, 6.059], [5.433, 4.002, 8.252], [1.136, 6.044, 6.019], [6.143, 5.286, 6.959], [2.985, 6.189, 4.933], [4.068, 5.295, 1.788], [1.276, 5.591, 0.222], [8.473, 4.893, 5.434], [5.377, 3.742, 6.523]], "C": [[6.395, 1.389, 8.223], [3.189, 7.798, 7.627], [3.987, 1.897, 7.108], [5.752, 5.171, 4.043], [2.579, 5.345, 8.181], [3.137, 2.866, 4.761], [5.302, 8.026, 0.605], [8.257, 6.133, 4.455], [7.284, 2.873, 3.398], [1.345, 4.523, 5.893], [1.809, 2.433, 8.651], [3.238, 2.407, 2.194], [0.19, 0.377, 8.652]], "H": [[0.815, 0.259, 7.78], [6.103, 7.63, 5.685], [3.564, 5.764, 8.235], [4.444, 6.911, 3.656], [1.912, 7.849, 5.712], [2.676, 1.996, 5.178], [4.155, 8.668, 5.187], [7.704, 4.047, 7.022], [6.097, 5.029, 8.403], [4.816, 6.118, 1.382], [2.045, 8.742, 0.949], [7.356, 0.332, 6.773], [2.526, 0.216, 4.655], [3.348, 1.295, 6.467], [1.461, 7.101, 1.678], [8.124, 6.799, 5.313], [7.18, 1.097, 4.494], [4.873, 1.259, 1.406], [8.605, 8.079, 6.516], [8.54, 6.074, 1.982], [1.462, 0.889, 6.372], [5.618, 1.242, 2.887], [8.195, 3.747, 5.111], [2.756, 1.219, 3.465], [8.612, 7.961, 1.682], [4.089, 3.199, 5.262], [2.91, 8.708, 7.094], [5.52, 0.339, 6.388], [7.168, 2.602, 6.285]], "N": [[7.816, 2.719, 0.757], [7.582, 5.035, 6.727], [0.566, 6.713, 7.087], [1.79, 6.975, 2.772], [2.263, 0.367, 3.691], [8.119, 0.139, 6.118], [4.353, 7.792, 3.136], [0.684, 1.598, 2.177], [1.143, 6.999, 0.476], [0.476, 1.847, 4.661], [8.615, 2.434, 7.094], [6.973, 4.722, 1.696], [7.043, 0.715, 1.916], [5.158, 1.41, 3.798], [7.535, 6.731, 0.078], [2.977, 5.165, 3.918], [5.655, 6.685, 7.285], [6.183, 2.542, 5.923], [0.222, 4.668, 8.54], [2.983, 8.671, 1.356], [6.265, 7.878, 4.706], [8.604, 8.421, 3.679], [6.706, 7.089, 2.495], [1.803, 7.029, 5.117], [1.122, 3.724, 3.393], [4.089, 6.147, 5.741]]}}, "run_times": ["melt and quenches on learned NEPs in LAMMPS, and an anneal on PET-MAD-S 1.6, 6 runs (119 to 122 atoms): 7,815 to 8,242 s each on 4 vCPUs (AMD EPYC).", "r²SCAN+rVV10 relaxation in VASP, 6 runs (119 to 122 atoms): 358 to 730 s each on 16 vCPUs (AMD EPYC, Intel Xeon).", "r²SCAN response to a field in VASP, 4 runs (119 to 122 atoms): 310 to 690 s each on 16 vCPUs (AMD EPYC, Intel Xeon).", "r²SCAN+rVV10 force constants in VASP, 4 runs (119 to 122 atoms): 555 to 784 s each on 16 vCPUs (AMD EPYC).", "r²SCAN+rVV10 elastic constants in VASP, 6 runs (119 to 122 atoms): 847 to 1,227 s each on 16 vCPUs (AMD EPYC, Intel Xeon).", "HSE06 levels in VASP, 4 runs (119 to 122 atoms): 58 to 118 s each on 16 vCPUs (AMD EPYC, Intel Xeon).", "r²SCAN optical spectrum in VASP, 4 runs (119 to 122 atoms): 278 to 333 s each on 16 vCPUs (AMD EPYC, Intel Xeon)."]}